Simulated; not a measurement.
{"material": "LaPt₅ on Ge(110)", "family": "metallic compounds on silicon and germanium", "design": {"semiconductor": "Ge", "face": "(110)", "contact": "LaPt5"}, "name": "LaPt₅ on Ge(110)", "semiconductor": "Ge", "semiconductor_face": "(110)", "contact": "LaPt5", "contact_structure": "relaxed from COD 1523073", "contact_space_group": "P6/mmm", "spin": "none, so any magnetic order is left out", "terminating_element": null, "segregated_element": null, "method": "Periodic cells of alternating semiconductor and contact, each with two interfaces and its own orientation of the contact, which takes the strain. The learned potential PET-MAD chose each cell's endings and arrangement. Our DFT code then relaxed all but the semiconductor's middle in r²SCAN (PAW, 480 eV). A barrier joins r²SCAN's Fermi level to the bulk's HSE06 band edges through the electrostatic potential in that middle, with spin–orbit coupling in the valence edge. It and the interface energy are means of the cell's two interfaces. The interface energy is against the bulk semiconductor and the strained contact, whose strain energy is the learned potential's, at the chemical potentials given, which are in the middle of any range that is left free, and against the pure element for any added atoms. That with no reservoir has each cell at the potentials that favour it least, of those that the two crystals allow. A relaxation has settled once its forces are under 0.12 eV/Å and the next step promises under 0.03 eV, or once they are under 0.35 eV/Å and two steps have gained under 0.03 eV.", "check_against_measurements": {"summary": "This method failed its comparison with measurements on such contacts. Against published barriers of 12 compound contacts on Si and Ge, half of them sputtered nitrides and most with one reading, it was 0.30 eV off (root mean square). The difference between two contacts was 0.36 eV off, which is worse than the 0.26 eV of predicting none, and had the right sign in only 7 of 18 pairs that differ by 0.2 eV or more. Three of the nitrides, including the worst miss, had an amorphous layer at the interface, which the calculation lacks, but it fails without them too. SiGe and interface energies are unchecked. So these values are this method's, and aren't known to be a real contact's.", "properties": {}}, "known_limit": "In the comparison with measurements, six of the seven contacts on Ge whose electron barriers were calculated under 0.35 eV measure 0.49 to 0.60 eV. So a low calculated electron barrier on Ge, or a high one for holes, is probably not a real contact's.", "notes": ["every interface is clean and at 0 K; the search lets the outer 3 to 4 Å of each crystal mix, which for a reactive metal can take up most or all of the contact, as that may be only 11 Å thick", "the search is short and can miss the lowest arrangement, and the barriers have no image lowering or band bending", "the k-mesh is shifted to leave out the zone's centre, so states at a band's very edge aren't sampled; a negative barrier means that the Fermi level lies in the band, and its size is rough", "VASP supplied the band edges' small steps from the k-mesh to the true extrema, and the spin–orbit shift"], "caution": "Some of these results are doubtful; see the notes after them.", "electron_barrier_eV": 0.68, "hole_barrier_eV": -0.03, "hse06_band_gap_eV": 0.65, "interface_energy_J_per_m2": 0.06, "interface_energy_with_no_reservoir_J_per_m2": 0.29, "values_are": "means over the cells", "cells_without_a_result": 0, "barrier_standard_error_eV": 0.1, "barrier_standard_error_is": "from the 0.14 eV by which such a contact's cells usually scatter", "chemical_potentials_against_the_elements_eV": {"Ge": 0.0, "La": -2.51, "Pt": -0.5}, "cells": [{"contact_face": "(10-10)", "contact_strains_percent": [0.6, -5.0], "area_angstrom2": 91.1, "formula": "Ge103La13Pt57", "electron_barrier_eV": 0.67, "hole_barrier_eV": -0.01, "interface_energy_J_per_m2": 0.13, "depth_of_the_deepest_atom_whose_bonding_differs_from_the_bulks_angstrom": 4.0, "k_mesh": [4, 2, 1], "largest_force_eV_per_angstrom": 0.159, "relaxation_settled": true, "thickest_mixed_layer_angstrom": 3.3, "contact_atoms": 70, "contact_atoms_over_3.6_angstrom_from_the_semiconductors": 36, "structure_from_the_learned_potential": {"lattice_angstrom": [[4.013, 5.676, 0.0], [-12.04, 5.676, 0.0], [-1.615, -0.776, 39.747]], "species": ["Pt", "Pt", "Pt", "Pt", "La", "La", "La", "La", "Pt", "Pt", "Pt", "Pt", "Ge", "Ge", "Ge", "Ge", "Ge", "Ge", "Ge", "Pt", "Pt", "Pt", "Pt", "Pt", "Ge", "Ge", "Ge", "Ge", "Ge", "Ge", "Ge", "Ge", "Ge", "Ge", "Ge", "Ge", "Ge", "Ge", "Ge", "Ge", "Ge", "Ge", "Ge", "Ge", "Ge", "Ge", "Ge", "Ge", "Ge", "Ge", "Ge", "Ge", "Ge", "Ge", "Ge", "Ge", "Ge", "Ge", "Ge", "Ge", "Ge", "Ge", "Ge", "Ge", "Ge", "Ge", "Ge", "Ge", "Ge", "Ge", "Ge", "Ge", "Ge", "Ge", "Ge", "Ge", "Ge", "Ge", "Ge", "Ge", "Ge", "Ge", "Ge", "Ge", "Ge", "Ge", "Ge", "Ge", "Ge", "Ge", "Ge", "Ge", "Ge", "Ge", "Ge", "Ge", "Ge", "Ge", "Ge", "Ge", "Ge", "Ge", "Ge", "Ge", "Ge", "Ge", "Ge", "La", "Ge", "Ge", "Ge", "Ge", "Pt", "Ge", "Pt", "Pt", "Ge", "Pt", "Pt", "Pt", "Pt", "Pt", "Ge", "Ge", "Ge", "Ge", "Ge", "Ge", "Ge", "Pt", "Pt", "Pt", "Pt", "La", "La", "La", "La", "Pt", "Pt", "Pt", "Pt", "Pt", "Pt", "Pt", "Pt", "Pt", "Pt", "Pt", "Pt", "Pt", "Pt", "Pt", "Pt", "La", "La", "La", "La", "Pt", "Pt", "Pt", "Pt", "Pt", "Pt", "Pt", "Pt", "Pt", "Pt", "Pt", "Pt", "Pt", "Pt", "Pt", "Pt"], "cartesian_positions_angstrom": [[-1.425, 4.016, -16.142], [-7.424, 6.777, -15.962], [-2.517, 8.165, -15.931], [3.59, 5.454, -15.887], [-3.99, 3.451, -14.938], [1.024, 4.425, -14.71], [-9.79, 6.093, -14.562], [-5.097, 7.663, -14.537], [-8.219, 8.855, -14.369], [-1.221, 1.952, -14.31], [-1.571, 6.104, -14.291], [-6.921, 4.602, -14.114], [3.648, 5.586, -13.175], [-2.195, 8.058, -12.9], [0.633, 6.862, -12.915], [-1.744, 4.018, -12.868], [-5.287, 5.314, -12.353], [-9.393, 8.638, -12.149], [-8.472, 4.166, -12.059], [-6.984, 9.456, -11.936], [-3.986, 3.258, -11.662], [0.148, 3.149, -11.579], [-4.022, 7.358, -11.363], [1.937, 5.409, -11.344], [-1.861, 2.088, -10.51], [-6.31, 7.619, -10.396], [-1.62, 7.421, -10.267], [-8.084, 5.798, -10.196], [-3.438, 5.224, -10.206], [-10.27, 7.149, -10.139], [-0.242, 5.179, -10.15], [-7.89, 10.907, -10.136], [-8.034, 4.349, -8.121], [-2.026, 2.761, -8.053], [-5.994, 8.497, -8.065], [-6.014, 2.88, -8.062], [1.972, 2.793, -8.039], [-3.974, 4.258, -7.99], [-8.033, 9.851, -7.947], [-0.043, 4.186, -7.933], [-6.02, 7.095, -6.02], [-2.007, 7.095, -6.02], [-10.033, 7.095, -6.02], [-2.007, 1.419, -6.02], [-8.027, 5.676, -6.02], [-4.013, 5.676, -6.02], [0.0, 0.0, -6.02], [0.0, 5.676, -6.02], [-8.027, 4.257, -4.013], [-4.013, 4.257, -4.013], [-8.027, 9.932, -4.013], [0.0, 4.257, -4.013], [-6.02, 8.514, -4.013], [-6.02, 2.838, -4.013], [2.007, 2.838, -4.013], [-2.007, 2.838, -4.013], [-6.02, 7.095, -2.007], [-2.007, 7.095, -2.007], [-10.033, 7.095, -2.007], [-2.007, 1.419, -2.007], [-8.027, 5.676, -2.007], [-4.013, 5.676, -2.007], [0.0, 0.0, -2.007], [0.0, 5.676, -2.007], [-8.027, 4.257, 0.0], [-4.013, 4.257, 0.0], [-8.027, 9.932, 0.0], [0.0, 4.257, 0.0], [-6.02, 8.514, 0.0], [-6.02, 2.838, 0.0], [2.007, 2.838, 0.0], [-2.007, 2.838, 0.0], [-6.02, 7.095, 2.007], [-2.007, 7.095, 2.007], [-10.033, 7.095, 2.007], [-2.007, 1.419, 2.007], [-8.027, 5.676, 2.007], [-4.013, 5.676, 2.007], [0.0, 0.0, 2.007], [0.0, 5.676, 2.007], [-8.027, 4.257, 4.013], [-4.013, 4.257, 4.013], [-8.027, 9.932, 4.013], [0.0, 4.257, 4.013], [-6.02, 8.514, 4.013], [-6.02, 2.838, 4.013], [2.007, 2.838, 4.013], [-2.007, 2.838, 4.013], [-6.02, 7.095, 6.02], [-2.007, 7.095, 6.02], [-10.033, 7.095, 6.02], [-2.007, 1.419, 6.02], [-8.027, 5.676, 6.02], [-4.013, 5.676, 6.02], [0.0, 0.0, 6.02], [0.0, 5.676, 6.02], [1.962, 3.064, 7.839], [-8.01, 4.118, 7.897], [-0.052, 4.44, 8.085], [-4.0, 4.199, 8.006], [-1.954, 8.404, 8.073], [-6.067, 8.472, 8.06], [-8.002, 10.022, 8.121], [-1.914, 2.811, 8.143], [-10.36, 8.03, 10.139], [-8.084, 4.935, 10.188], [-4.626, 5.323, 10.165], [0.31, 6.43, 10.4], [-6.024, 7.439, 10.346], [-0.814, 2.105, 10.488], [-6.02, 3.232, 10.648], [3.701, 5.23, 10.566], [-8.474, 6.992, 11.285], [-2.527, 5.222, 11.595], [-4.318, 8.749, 11.729], [2.115, 3.983, 11.914], [-10.492, 5.754, 12.167], [-0.672, 3.777, 12.486], [-1.805, 7.42, 12.566], [-1.7, 1.104, 12.709], [-4.655, 4.324, 12.872], [-6.234, 6.839, 12.93], [0.077, 5.976, 13.46], [-8.313, 8.421, 13.449], [-7.115, 4.515, 13.484], [0.942, 2.169, 13.521], [-5.886, 9.373, 13.563], [-3.865, 6.604, 13.649], [-2.751, 3.184, 13.867], [1.306, 6.814, 15.447], [-9.629, 8.136, 15.507], [-3.509, 5.192, 15.565], [-4.437, 9.679, 15.524], [-1.542, 8.149, 15.71], [-7.62, 11.054, 15.656], [-6.585, 6.766, 15.89], [-0.497, 3.934, 15.918], [-4.011, 7.442, 17.115], [-9.14, 6.029, 17.194], [2.021, 4.663, 17.123], [-3.092, 3.177, 17.27], [0.224, 6.377, 18.003], [-4.804, 5.011, 18.081], [-5.798, 9.205, 17.943], [1.219, 2.17, 18.01], [-2.284, 5.662, 18.012], [-7.309, 4.28, 17.987], [-8.306, 8.527, 17.947], [-1.27, 1.428, 17.942], [-1.566, 8.167, 18.856], [-6.6, 6.772, 18.924], [-7.551, 10.989, 18.819], [-0.538, 3.885, 18.938], [-3.056, 3.216, 20.43], [-4.103, 7.465, 20.452], [-9.109, 6.032, 20.453], [2.001, 4.618, 20.449], [-1.006, 6.04, 20.408], [-6.131, 4.645, 20.444], [-7.068, 8.9, 20.474], [-0.042, 1.718, 20.442], [-1.554, 8.177, 21.886], [-6.631, 6.759, 22.055], [-7.574, 10.974, 22.079], [-0.52, 3.9, 21.977], [-1.294, 1.407, 22.906], [-2.325, 5.713, 22.767], [-7.353, 4.225, 22.863], [-8.343, 8.541, 23.003], [0.209, 6.394, 22.824], [-4.834, 5.005, 22.862], [-5.838, 9.204, 23.018], [1.227, 2.113, 22.841]]}, "structure_relaxed_in_r2scan": {"lattice_angstrom": [[4.013, 5.676, 0.0], [-12.04, 5.676, 0.0], [-1.621, -0.818, 39.758]], "species": ["Pt", "Pt", "Pt", "Pt", "La", "La", "La", "La", "Pt", "Pt", "Pt", "Pt", "Ge", "Ge", "Ge", "Ge", "Ge", "Ge", "Ge", "Pt", "Pt", "Pt", "Pt", "Pt", "Ge", "Ge", "Ge", "Ge", "Ge", "Ge", "Ge", "Ge", "Ge", "Ge", "Ge", "Ge", "Ge", "Ge", "Ge", "Ge", "Ge", "Ge", "Ge", "Ge", "Ge", "Ge", "Ge", "Ge", "Ge", "Ge", "Ge", "Ge", "Ge", "Ge", "Ge", "Ge", "Ge", "Ge", "Ge", "Ge", "Ge", "Ge", "Ge", "Ge", "Ge", "Ge", "Ge", "Ge", "Ge", "Ge", "Ge", "Ge", "Ge", "Ge", "Ge", "Ge", "Ge", "Ge", "Ge", "Ge", "Ge", "Ge", "Ge", "Ge", "Ge", "Ge", "Ge", "Ge", "Ge", "Ge", "Ge", "Ge", "Ge", "Ge", "Ge", "Ge", "Ge", "Ge", "Ge", "Ge", "Ge", "Ge", "Ge", "Ge", "Ge", "Ge", "Ge", "La", "Ge", "Ge", "Ge", "Ge", "Pt", "Ge", "Pt", "Pt", "Ge", "Pt", "Pt", "Pt", "Pt", "Pt", "Ge", "Ge", "Ge", "Ge", "Ge", "Ge", "Ge", "Pt", "Pt", "Pt", "Pt", "La", "La", "La", "La", "Pt", "Pt", "Pt", "Pt", "Pt", "Pt", "Pt", "Pt", "Pt", "Pt", "Pt", "Pt", "Pt", "Pt", "Pt", "Pt", "La", "La", "La", "La", "Pt", "Pt", "Pt", "Pt", "Pt", "Pt", "Pt", "Pt", "Pt", "Pt", "Pt", "Pt", "Pt", "Pt", "Pt", "Pt"], "cartesian_positions_angstrom": [[-1.43, 4.089, -16.138], [-7.404, 6.841, -16.005], [-2.528, 8.243, -15.978], [3.581, 5.51, -15.878], [-3.995, 3.461, -14.96], [1.019, 4.521, -14.673], [-9.774, 6.163, -14.609], [-5.069, 7.73, -14.552], [-8.208, 8.908, -14.379], [-1.123, 2.029, -14.307], [-1.683, 6.168, -14.329], [-6.934, 4.633, -14.142], [3.741, 5.631, -13.154], [-2.187, 8.104, -12.844], [0.682, 6.958, -12.92], [-1.75, 4.095, -12.866], [-5.191, 5.326, -12.514], [-9.384, 8.724, -12.139], [-8.465, 4.206, -12.092], [-6.946, 9.371, -11.936], [-3.998, 3.303, -11.644], [0.138, 3.221, -11.605], [-4.035, 7.38, -11.306], [1.979, 5.489, -11.4], [-1.867, 2.155, -10.51], [-6.333, 7.604, -10.338], [-1.59, 7.352, -10.25], [-8.065, 5.775, -10.164], [-3.724, 5.244, -10.15], [-10.212, 7.131, -10.145], [-0.088, 5.231, -10.119], [-7.857, 10.912, -10.193], [-8.019, 4.338, -8.107], [-2.002, 2.773, -8.056], [-5.992, 8.519, -8.042], [-6.031, 2.833, -8.064], [1.995, 2.78, -8.048], [-3.988, 4.211, -7.935], [-8.032, 9.88, -7.972], [-0.014, 4.181, -7.926], [-6.02, 7.095, -6.02], [-2.007, 7.095, -6.02], [-10.033, 7.095, -6.02], [-2.007, 1.419, -6.02], [-8.027, 5.676, -6.02], [-4.013, 5.676, -6.02], [0.0, 0.0, -6.02], [0.0, 5.676, -6.02], [-8.027, 4.257, -4.013], [-4.013, 4.257, -4.013], [-8.027, 9.932, -4.013], [0.0, 4.257, -4.013], [-6.02, 8.514, -4.013], [-6.02, 2.838, -4.013], [2.007, 2.838, -4.013], [-2.007, 2.838, -4.013], [-6.02, 7.095, -2.007], [-2.007, 7.095, -2.007], [-10.033, 7.095, -2.007], [-2.007, 1.419, -2.007], [-8.027, 5.676, -2.007], [-4.013, 5.676, -2.007], [0.0, 0.0, -2.007], [0.0, 5.676, -2.007], [-8.027, 4.257, 0.0], [-4.013, 4.257, 0.0], [-8.027, 9.932, 0.0], [0.0, 4.257, 0.0], [-6.02, 8.514, 0.0], [-6.02, 2.838, 0.0], [2.007, 2.838, 0.0], [-2.007, 2.838, 0.0], [-6.02, 7.095, 2.007], [-2.007, 7.095, 2.007], [-10.033, 7.095, 2.007], [-2.007, 1.419, 2.007], [-8.027, 5.676, 2.007], [-4.013, 5.676, 2.007], [0.0, 0.0, 2.007], [0.0, 5.676, 2.007], [-8.027, 4.257, 4.013], [-4.013, 4.257, 4.013], [-8.027, 9.932, 4.013], [0.0, 4.257, 4.013], [-6.02, 8.514, 4.013], [-6.02, 2.838, 4.013], [2.007, 2.838, 4.013], [-2.007, 2.838, 4.013], [-6.02, 7.095, 6.02], [-2.007, 7.095, 6.02], [-10.033, 7.095, 6.02], [-2.007, 1.419, 6.02], [-8.027, 5.676, 6.02], [-4.013, 5.676, 6.02], [0.0, 0.0, 6.02], [0.0, 5.676, 6.02], [1.984, 3.061, 7.822], [-8.033, 4.129, 7.89], [-0.024, 4.449, 8.083], [-3.994, 4.214, 8.016], [-1.963, 8.446, 8.033], [-6.073, 8.433, 8.076], [-7.985, 10.018, 8.127], [-1.903, 2.834, 8.123], [-10.347, 7.984, 10.095], [-8.125, 4.918, 10.198], [-4.698, 5.244, 10.169], [0.259, 6.349, 10.427], [-6.011, 7.394, 10.357], [-0.818, 2.129, 10.452], [-6.044, 3.112, 10.587], [3.71, 5.178, 10.61], [-8.494, 6.974, 11.301], [-2.605, 5.233, 11.668], [-4.323, 8.738, 11.741], [2.057, 3.913, 11.908], [-10.496, 5.694, 12.209], [-0.701, 3.77, 12.46], [-1.777, 7.448, 12.591], [-1.698, 1.006, 12.614], [-4.65, 4.32, 13.153], [-6.249, 6.807, 12.968], [0.045, 5.947, 13.508], [-8.316, 8.384, 13.463], [-7.144, 4.465, 13.509], [0.925, 2.156, 13.531], [-5.868, 9.341, 13.604], [-3.849, 6.652, 13.653], [-2.739, 2.993, 13.746], [1.35, 6.805, 15.46], [-9.619, 8.15, 15.527], [-3.591, 5.332, 15.647], [-4.464, 9.68, 15.592], [-1.536, 8.176, 15.761], [-7.581, 11.053, 15.707], [-6.564, 6.742, 15.907], [-0.542, 3.93, 15.904], [-4.029, 7.495, 17.234], [-9.109, 6.067, 17.24], [2.002, 4.68, 17.126], [-3.093, 3.227, 17.251], [0.227, 6.408, 17.98], [-4.786, 5.032, 18.168], [-5.802, 9.264, 18.021], [1.225, 2.198, 18.005], [-2.281, 5.695, 18.041], [-7.29, 4.309, 18.007], [-8.296, 8.568, 17.936], [-1.262, 1.464, 17.904], [-1.55, 8.186, 18.876], [-6.601, 6.8, 18.936], [-7.593, 11.032, 18.856], [-0.526, 3.92, 18.9], [-3.03, 3.25, 20.429], [-4.097, 7.477, 20.49], [-9.122, 6.046, 20.458], [1.972, 4.639, 20.458], [-0.957, 6.059, 20.424], [-6.16, 4.661, 20.472], [-7.136, 8.909, 20.479], [-0.044, 1.782, 20.448], [-1.522, 8.203, 21.893], [-6.65, 6.779, 22.054], [-7.61, 11.004, 22.06], [-0.521, 3.929, 22.026], [-1.305, 1.448, 22.908], [-2.345, 5.737, 22.755], [-7.353, 4.211, 22.874], [-8.347, 8.564, 23.042], [0.195, 6.415, 22.882], [-4.863, 5.028, 22.9], [-5.849, 9.247, 22.952], [1.219, 2.128, 22.871]]}}, {"contact_face": "(10-11)", "contact_strains_percent": [4.6, -6.4], "area_angstrom2": 68.3, "formula": "Ge84La8Pt42", "electron_barrier_eV": 0.7, "hole_barrier_eV": -0.04, "interface_energy_J_per_m2": -0.01, "k_mesh": [6, 2, 1], "largest_force_eV_per_angstrom": 0.089, "relaxation_settled": true, "thickest_mixed_layer_angstrom": 2.6, "contact_atoms": 50, "contact_atoms_over_3.6_angstrom_from_the_semiconductors": 24, "structure_from_the_learned_potential": {"lattice_angstrom": [[0.0, 5.676, 0.0], [-12.04, 0.0, 0.0], [0.983, -2.677, 41.571]], "species": ["Pt", "Pt", "Pt", "Pt", "La", "La", "Pt", "Pt", "Pt", "Pt", "Pt", "Pt", "Ge", "Ge", "Ge", "Ge", "Pt", "Pt", "Pt", "Ge", "Ge", "Ge", "Ge", "Ge", "Ge", "Ge", "Ge", "Ge", "Ge", "Ge", "Ge", "Ge", "Ge", "Ge", "Ge", "Ge", "Ge", "Ge", "Ge", "Ge", "Ge", "Ge", "Ge", "Ge", "Ge", "Ge", "Ge", "Ge", "Ge", "Ge", "Ge", "Ge", "Ge", "Ge", "Ge", "Ge", "Ge", "Ge", "Ge", "Ge", "Ge", "Ge", "Ge", "Ge", "Ge", "Ge", "Ge", "Ge", "Ge", "Ge", "Ge", "Ge", "Ge", "Ge", "Ge", "Ge", "Ge", "Ge", "Ge", "Ge", "Ge", "Ge", "Ge", "Ge", "Ge", "Ge", "Ge", "Ge", "Ge", "Ge", "Ge", "Ge", "Ge", "Ge", "Ge", "Pt", "Ge", "Pt", "Pt", "Ge", "Pt", "Ge", "Pt", "Pt", "Ge", "La", "Pt", "La", "Pt", "Pt", "Pt", "Pt", "Pt", "Pt", "La", "La", "Pt", "Pt", "Pt", "Pt", "Pt", "Pt", "Pt", "Pt", "Pt", "Pt", "La", "La", "Pt", "Pt", "Pt", "Pt", "Pt", "Pt"], "cartesian_positions_angstrom": [[-3.33, 0.084, -16.807], [-9.339, 3.076, -16.771], [-5.884, 0.139, -16.297], [-11.885, 2.912, -16.313], [-4.578, 2.943, -15.381], [-10.607, 0.104, -15.292], [-1.745, 1.428, -15.129], [-1.782, 4.268, -15.108], [-7.856, 1.554, -15.065], [-7.713, 4.344, -14.974], [-9.922, 3.012, -13.944], [-3.82, 5.626, -13.864], [-6.249, 0.178, -13.765], [-0.271, 2.848, -13.686], [-1.466, 0.042, -13.028], [-7.47, 2.962, -12.962], [-2.383, 2.32, -12.466], [-5.33, 2.034, -12.366], [-11.489, 4.643, -12.216], [-4.028, 4.087, -11.925], [-9.401, 3.581, -11.451], [-2.049, 1.512, -10.183], [-11.969, 0.199, -10.169], [-6.032, 1.236, -10.151], [-8.148, 5.517, -10.105], [-9.908, 1.59, -9.984], [-3.966, 5.587, -9.961], [0.012, 4.359, -8.119], [-6.049, 2.747, -8.107], [-1.975, 2.847, -8.079], [-8.012, 4.252, -8.001], [-4.026, 4.182, -7.985], [-10.039, 2.897, -7.944], [-2.007, 1.419, -6.02], [-10.033, 1.419, -6.02], [-6.02, 1.419, -6.02], [0.0, 0.0, -6.02], [-8.027, 0.0, -6.02], [-4.013, 0.0, -6.02], [0.0, 4.257, -4.013], [-8.027, 4.257, -4.013], [-4.013, 4.257, -4.013], [-10.033, 2.838, -4.013], [-6.02, 2.838, -4.013], [-2.007, 2.838, -4.013], [-10.033, 1.419, -2.007], [-6.02, 1.419, -2.007], [-2.007, 1.419, -2.007], [-8.027, 0.0, -2.007], [-4.013, 0.0, -2.007], [0.0, 0.0, -2.007], [-8.027, 4.257, 0.0], [-4.013, 4.257, 0.0], [0.0, 4.257, 0.0], [-6.02, 2.838, 0.0], [-2.007, 2.838, 0.0], [-10.033, 2.838, 0.0], [-6.02, 1.419, 2.007], [-2.007, 1.419, 2.007], [-10.033, 1.419, 2.007], [-4.013, 0.0, 2.007], [0.0, 0.0, 2.007], [-8.027, 0.0, 2.007], [-4.013, 4.257, 4.013], [0.0, 4.257, 4.013], [-8.027, 4.257, 4.013], [-2.007, 2.838, 4.013], [-10.033, 2.838, 4.013], [-6.02, 2.838, 4.013], [-2.007, 1.419, 6.02], [-10.033, 1.419, 6.02], [-6.02, 1.419, 6.02], [0.0, 0.0, 6.02], [-8.027, 0.0, 6.02], [-4.013, 0.0, 6.02], [-8.062, 4.23, 7.982], [-6.008, 2.869, 7.994], [-3.962, 4.249, 8.011], [-10.087, 2.819, 8.046], [-1.97, 2.794, 8.094], [-0.02, 4.296, 8.113], [-8.056, 0.027, 9.918], [-6.011, 1.382, 9.928], [-3.969, 0.04, 9.971], [-10.109, 1.395, 10.066], [-1.959, 1.465, 10.214], [-0.028, 5.591, 10.269], [-8.025, 4.137, 11.76], [-6.024, 2.733, 11.945], [-4.001, 4.179, 11.854], [-10.073, 2.838, 12.05], [-1.988, 2.842, 12.334], [-12.006, 4.338, 12.524], [-7.89, 5.404, 13.779], [-4.274, 5.657, 13.776], [-6.155, 1.428, 14.007], [-9.685, 1.405, 14.022], [-3.142, 2.116, 14.351], [-11.647, 5.478, 14.72], [-5.919, 3.356, 15.395], [-8.339, 3.497, 15.286], [-1.914, 0.251, 15.389], [-3.937, 4.57, 15.98], [-10.269, 1.827, 16.332], [-10.256, 4.353, 16.595], [-1.295, 3.041, 16.784], [-4.479, 1.555, 16.597], [-7.366, 0.555, 16.953], [-11.906, 0.186, 17.599], [-5.916, 3.466, 17.822], [-2.504, 0.247, 17.924], [-8.571, 3.294, 18.152], [-11.077, 2.942, 18.726], [-4.974, 0.206, 18.838], [-10.141, 0.194, 20.039], [-4.013, 2.995, 19.96], [-7.117, 4.668, 19.901], [-1.059, 1.623, 19.79], [-6.946, 1.789, 19.831], [-1.035, 4.459, 19.713], [-8.965, 3.065, 20.93], [-2.924, 0.152, 20.928], [-11.497, 3.106, 21.45], [-5.452, 0.268, 21.518], [-7.967, 0.409, 22.059], [-1.957, 3.17, 22.007], [-0.88, 0.347, 23.066], [-6.893, 3.214, 23.055], [-9.873, 4.547, 23.105], [-3.869, 1.688, 23.097], [-9.962, 1.733, 23.136], [-3.912, 4.539, 23.154], [-11.854, 3.191, 24.244], [-5.835, 0.349, 24.268]]}, "structure_relaxed_in_r2scan": {"lattice_angstrom": [[0.0, 5.676, 0.0], [-12.04, 0.0, 0.0], [1.036, -2.66, 41.503]], "species": ["Pt", "Pt", "Pt", "Pt", "La", "La", "Pt", "Pt", "Pt", "Pt", "Pt", "Pt", "Ge", "Ge", "Ge", "Ge", "Pt", "Pt", "Pt", "Ge", "Ge", "Ge", "Ge", "Ge", "Ge", "Ge", "Ge", "Ge", "Ge", "Ge", "Ge", "Ge", "Ge", "Ge", "Ge", "Ge", "Ge", "Ge", "Ge", "Ge", "Ge", "Ge", "Ge", "Ge", "Ge", "Ge", "Ge", "Ge", "Ge", "Ge", "Ge", "Ge", "Ge", "Ge", "Ge", "Ge", "Ge", "Ge", "Ge", "Ge", "Ge", "Ge", "Ge", "Ge", "Ge", "Ge", "Ge", "Ge", "Ge", "Ge", "Ge", "Ge", "Ge", "Ge", "Ge", "Ge", "Ge", "Ge", "Ge", "Ge", "Ge", "Ge", "Ge", "Ge", "Ge", "Ge", "Ge", "Ge", "Ge", "Ge", "Ge", "Ge", "Ge", "Ge", "Ge", "Pt", "Ge", "Pt", "Pt", "Ge", "Pt", "Ge", "Pt", "Pt", "Ge", "La", "Pt", "La", "Pt", "Pt", "Pt", "Pt", "Pt", "Pt", "La", "La", "Pt", "Pt", "Pt", "Pt", "Pt", "Pt", "Pt", "Pt", "Pt", "Pt", "La", "La", "Pt", "Pt", "Pt", "Pt", "Pt", "Pt"], "cartesian_positions_angstrom": [[-3.342, 0.109, -16.777], [-9.365, 3.065, -16.717], [-5.917, 0.116, -16.323], [-11.947, 2.996, -16.328], [-4.579, 2.962, -15.4], [-10.588, 0.134, -15.304], [-1.727, 1.426, -15.126], [-1.814, 4.281, -15.001], [-7.786, 1.599, -15.025], [-7.687, 4.335, -14.896], [-9.9, 3.065, -13.952], [-3.804, 5.661, -13.82], [-6.219, 0.186, -13.779], [-0.239, 2.816, -13.706], [-1.389, 0.094, -12.998], [-7.441, 2.931, -12.89], [-2.355, 2.335, -12.468], [-5.264, 2.014, -12.334], [-11.468, 4.614, -12.237], [-3.984, 4.096, -11.908], [-9.36, 3.606, -11.405], [-2.033, 1.495, -10.18], [-11.956, 0.171, -10.168], [-6.053, 1.213, -10.125], [-8.166, 5.538, -10.063], [-9.917, 1.594, -9.992], [-3.962, 5.583, -9.957], [0.013, 4.35, -8.109], [-6.057, 2.748, -8.11], [-1.978, 2.841, -8.084], [-8.015, 4.245, -7.982], [-4.033, 4.182, -7.978], [-10.042, 2.892, -7.943], [-2.007, 1.419, -6.02], [-10.033, 1.419, -6.02], [-6.02, 1.419, -6.02], [0.0, 0.0, -6.02], [-8.027, 0.0, -6.02], [-4.013, 0.0, -6.02], [0.0, 4.257, -4.013], [-8.027, 4.257, -4.013], [-4.013, 4.257, -4.013], [-10.033, 2.838, -4.013], [-6.02, 2.838, -4.013], [-2.007, 2.838, -4.013], [-10.033, 1.419, -2.007], [-6.02, 1.419, -2.007], [-2.007, 1.419, -2.007], [-8.027, 0.0, -2.007], [-4.013, 0.0, -2.007], [0.0, 0.0, -2.007], [-8.027, 4.257, 0.0], [-4.013, 4.257, 0.0], [0.0, 4.257, 0.0], [-6.02, 2.838, 0.0], [-2.007, 2.838, 0.0], [-10.033, 2.838, 0.0], [-6.02, 1.419, 2.007], [-2.007, 1.419, 2.007], [-10.033, 1.419, 2.007], [-4.013, 0.0, 2.007], [0.0, 0.0, 2.007], [-8.027, 0.0, 2.007], [-4.013, 4.257, 4.013], [0.0, 4.257, 4.013], [-8.027, 4.257, 4.013], [-2.007, 2.838, 4.013], [-10.033, 2.838, 4.013], [-6.02, 2.838, 4.013], [-2.007, 1.419, 6.02], [-10.033, 1.419, 6.02], [-6.02, 1.419, 6.02], [0.0, 0.0, 6.02], [-8.027, 0.0, 6.02], [-4.013, 0.0, 6.02], [-8.055, 4.234, 7.988], [-6.013, 2.865, 8.006], [-3.968, 4.24, 8.0], [-10.074, 2.819, 8.048], [-1.963, 2.81, 8.069], [-0.007, 4.285, 8.098], [-8.062, 0.011, 9.946], [-6.016, 1.372, 9.953], [-3.962, 0.051, 9.937], [-10.102, 1.393, 10.072], [-1.948, 1.456, 10.156], [-0.019, 5.586, 10.232], [-8.04, 4.116, 11.8], [-5.985, 2.778, 11.945], [-3.973, 4.185, 11.809], [-10.092, 2.811, 12.088], [-1.965, 2.809, 12.269], [-12.023, 4.355, 12.499], [-7.885, 5.414, 13.803], [-4.287, 5.613, 13.756], [-6.128, 1.4, 13.958], [-9.776, 1.295, 14.026], [-3.112, 2.09, 14.293], [-11.719, 5.481, 14.678], [-5.915, 3.318, 15.356], [-8.329, 3.511, 15.301], [-1.966, 0.25, 15.401], [-4.035, 4.622, 16.001], [-10.246, 1.815, 16.353], [-10.291, 4.37, 16.546], [-1.384, 3.079, 16.867], [-4.376, 1.663, 16.617], [-7.337, 0.552, 16.958], [-11.928, 0.192, 17.599], [-5.974, 3.459, 17.808], [-2.515, 0.217, 17.952], [-8.599, 3.35, 18.136], [-11.118, 3.014, 18.675], [-4.999, 0.298, 18.82], [-10.14, 0.251, 20.058], [-4.047, 3.069, 19.997], [-7.12, 4.701, 19.875], [-1.051, 1.653, 19.761], [-6.983, 1.814, 19.83], [-1.058, 4.48, 19.756], [-8.984, 3.129, 20.882], [-2.932, 0.225, 20.894], [-11.488, 3.122, 21.424], [-5.449, 0.289, 21.495], [-7.941, 0.387, 22.064], [-1.943, 3.127, 21.973], [-0.861, 0.303, 23.01], [-6.893, 3.18, 23.012], [-9.871, 4.567, 23.093], [-3.844, 1.678, 23.099], [-9.914, 1.758, 23.094], [-3.865, 4.546, 23.096], [-11.821, 3.18, 24.206], [-5.825, 0.295, 24.21]]}}], "notes_on_the_results": {"notes": ["at hole barriers under 0.02 eV the Fermi level is inside r²SCAN's own valence band, whose holes may hold the barrier up", "in all of its cells the two crystals have mixed, so the interface isn't abrupt: the barrier there is that of the mixed layer found, and not of the contact's own crystal and face, and the interface energy includes the heat of that reaction, as far as this thin cell and short search let it go", "the search could add or remove atoms at the chemical potentials given, as if from a reservoir, and the interface energy includes what that gained; had the two crystals been their only source, with pure elements left over, the same cells would give 0.29 J/m², or less if those elements reacted in turn"]}, "run_times": ["structure search with the learned potential PET-MAD, 2 runs (134 to 173 atoms): 617 to 948 s each on 16 vCPUs (AMD EPYC).", "r²SCAN relaxation in our DFT code, 2 runs (134 to 173 atoms): 370 to 616 s each on 16 vCPUs (AMD EPYC).", "r²SCAN single point in our DFT code (173 atoms): 297 s on 60 vCPUs (AMD EPYC).", "r²SCAN single point in our DFT code (134 atoms): 166 s on 16 vCPUs (AMD EPYC)."]}